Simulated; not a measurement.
{"formula": "Pd2SnGe", "space_group": "Pmc2_1", "property": "electric field gradients and quadrupole couplings", "method": {"name": "r²SCAN", "program": "our DFT code", "known_error": "In our tests on 74 crystals, 83 quadrupole couplings of various elements lay typically 10% from the measured ones, and within 25% four times in five, though small ones can be far off."}, "notes": ["The gradients are for atoms at rest. Vzz is the tensor's principal value of largest size. A coupling is the size of eQVzz/h, for the isotope's tabulated quadrupole moment Q (Stone, IAEA, INDC(NDS)-0833, 2021). A site's number counts its element's sites in the structure's order.", "Spin–orbit coupling is left out, which can move the gradients at and beside Sn. In our tests it moved some heavy elements' by next to nothing, and Bi's in Bi₂Se₃ by over half."], "caution": "Some of these results are doubtful; see the notes after them.", "structure": {"cell": {"a": 3.714, "b": 6.479, "c": 5.954}, "sites": [["Pd", "2a", 0, 0.0508, 0], ["Pd", "2b", 0.5, 0.4236, 0.0015], ["Sn", "2a", 0, 0.3342, 0.3226], ["Ge", "2b", 0.5, 0.1592, 0.7004]], "relaxed_in": "r²SCAN", "starting_structure": "a calculated one from the Open Quantum Materials Database"}, "values": {"sites": {"Pd1": {"Vzz_1e21_V_per_m2": 2.52, "asymmetry": 0.41, "isotope": "105Pd", "quadrupole_coupling_size_MHz": 40.2, "highest_NQR_line_MHz": 11.7}, "Pd2": {"Vzz_1e21_V_per_m2": 1.73, "asymmetry": 0.97, "isotope": "105Pd", "quadrupole_coupling_size_MHz": 27.6, "highest_NQR_line_MHz": 7.33}, "Sn": {"Vzz_1e21_V_per_m2": -8.61, "asymmetry": 0.34}, "Ge": {"Vzz_1e21_V_per_m2": 8.39, "asymmetry": 0.82, "Vzz_axis": "at 81° to its shortest bond (to Pd)", "isotope": "73Ge", "quadrupole_coupling_size_MHz": 39.8, "highest_NQR_line_MHz": 6.25}}}, "ground_state": {"method": "r²SCAN", "program": "our DFT code", "energy_above_hull_meV_per_atom": 31, "magnetic_order": "none"}, "notes_on_the_results": {"notes": ["By Löwdin's projections, Ge's p orbital along the axis of Vzz holds 0.82 electrons, and the two across it 0.93 each on average. These counts move charge from anions to cations, so they compare only between sites with like neighbours, and to about 0.03 electron. In our tests an imbalance of under 0.2 electron followed the gradient poorly.", "The gradient at Pd1 and Pd2 is what is left of large parts that cancel. In our repeats of gradients over 0.3 × 10²¹ V/m² that passed our other checks, our DFT code's and VASP's sizes differed by over a quarter at 3 of 36 sites of Pd and 12 of 55 of Pt.", "At Pd1, Pd2 and Sn, a coarser mesh of k-points may change the gradient by up to a quarter, or by 0.04 × 10²¹ V/m² where it is small.", "Where the asymmetry is near 1, Vzz's sign and axis say little.", "The remaining notes are on the crystal's structure and ground state.", "Another structure of this formula, one from Alexandria in space group P2_1/c, lies 25 meV per atom below the crystal."]}, "run_times": {"this_property": ["Our DFT code, r²SCAN single point with electric field gradients, 2 runs (8 atoms): 22 s (1,344 k-points) and 28 s (2,700 k-points) on 16 vCPUs.", "Our DFT code, r²SCAN single point (8 atoms, 600 k-points): 1.8 min on 4 vCPUs (Intel Xeon).", "Together these used 20 vCPU-minutes."]}}